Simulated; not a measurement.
{"formula": "Ca2AlNbO6", "space_group": "P2_1/c", "property": "relaxed structure and ground state", "method": {"name": "BLYP", "program": "dft", "in_general": "The crystal is relaxed with density functional theory in a plane-wave PAW code, using BLYP, a GGA functional, with spin. DFT starts from a learned potential's guess (PET-MAD or PET-OMat) where that lies near the starting structure, and from the starting structure too where the guess goes far. A few collinear magnetic orders are tried wherever a moment survives, and the relaxation keeps the starting symmetry unless such an order lowers it. All this is at 0 K, for perfectly ordered crystals, without zero-point energy, spin–orbit coupling, a Hubbard U or long-range dispersion forces."}, "values": {"volume_Å3_per_atom": 11.6, "density_g_per_cm3": 4.24, "formation_energy_eV_per_atom": -3.151, "band_gap_eV": 3.51, "least_direct_gap_eV": 3.56, "magnetic_order": "none"}, "structure": {"cell": {"a": 5.437, "b": 5.521, "c": 9.438, "beta": 125.05}, "sites": [["Ca", "4e", 0.2407, 0.0388, 0.7489], ["Al", "2a", 0, 0, 0], ["Nb", "2d", 0.5, 0, 0.5], ["O", "4e", 0.1683, 0.2162, 0.4612], ["O", "4e", 0.2442, 0.7086, 0.4602], ["O", "4e", 0.3206, 0.0188, 0.2454]], "relaxed_in": "BLYP", "starting_structure": "a calculated one from the Open Quantum Materials Database", "before_relaxation": {"space_group": "P2_1/c", "cell": {"a": 5.363, "b": 5.446, "c": 9.312, "beta": 125.04}, "sites": [["Ca", "4e", 0.2407, 0.04, 0.7487], ["Al", "2a", 0, 0, 0], ["Nb", "2d", 0.5, 0, 0.5], ["O", "4e", 0.1633, 0.2154, 0.4607], ["O", "4e", 0.2447, 0.7045, 0.4599], ["O", "4e", 0.3197, 0.019, 0.2435]]}}, "notes_on_the_results": {"notes": ["Relaxed Ca₂AlNbO₆: space group P2_1/c, 20 atoms in the primitive cell, 11.60 Å³ per atom, 4.24 g/cm³", "Neighbours: Ca has 10 O (8 at 2.38 to 2.73 and 2 at 3.10 to 3.11 Å) [2 more O at 3.29 to 3.30 Å]. Al has 6 O (2 at 1.94 and 4 at 1.95 Å) [AlO₆ octahedron]. Nb has 6 O (4 at 2.01 and 2 at 2.02 Å) [NbO₆ octahedron]. O1 has 1 Al at 1.95 Å, 1 Nb at 2.01 Å (Al–O–Nb 155°) and 3 Ca (1 at 2.41, 1 at 2.63 and 1 at 2.69 Å). O2 has 1 Al at 1.95 Å, 1 Nb at 2.02 Å (Al–O–Nb 155°) and 3 Ca (1 at 2.41, 1 at 2.61 and 1 at 2.73 Å). O3 has 1 Al at 1.94 Å, 1 Nb at 2.01 Å (Al–O–Nb 155°) and 4 Ca (2 at 2.38 to 2.48 and 2 at 3.10 to 3.11 Å). The shortest Ca–Al distance is 3.19 Å, Ca–Nb 3.20 Å, Ca–Ca 3.81 Å and Al–Nb 3.86 Å.", "Formation energy: −3.151 eV per atom, from fcc Ca (space group Fm-3m), fcc Al (space group Fm-3m), bcc Nb (space group Im-3m) and O₂ molecules.", "Magnetism: no moments survive from a start with parallel spins.", "Band gap (BLYP): 3.51 eV, indirect, from a point near k = (0.4, 0.33, −0.4) to Γ. The least direct gap is 3.56 eV, at Γ. Here k is in the reciprocal axes of the conventional cell."]}, "run_times": {"this_calculation": ["BLYP single point, 2 runs (20 atoms): 14 s (36 k-points, spin-polarised) and 21 s (180 k-points) on 4 vCPUs.", "BLYP relaxation (20 atoms, 36 k-points, 8 steps): 58 s on 4 vCPUs (Intel Xeon).", "BLYP single point with band energies (20 atoms, 36 k-points, bands at 97 k-points): 15 s on 16 vCPUs (Intel Xeon).", "BLYP single point with band energies (20 atoms, 36 k-points, bands at 27 k-points): 14 s on 4 vCPUs (Intel Xeon).", "Together these used 11 vCPU-minutes."]}}